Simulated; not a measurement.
{"material": "amorphous Si₃N₄", "defect": "Lu in place of Si", "method": "These results are calculated by density functional theory, in the hybrid HSE06 unless a key names another functional. The film is modelled by 6 periodic cells, with no surface, which were chosen from 32 for a low energy, a wide gap and few dangling bonds. First learned NEP potentials quenched them from the melt at about 20 K/ps and a chosen density, with springs against gas molecules, and the learned PET-MAD-S 1.6 annealed those. r²SCAN then aged each by keeping whichever of over 100 local disturbances lowered it, and r²SCAN+rVV10 relaxed it to zero stress. Plain r²SCAN then relaxed its atoms once more. Each site is a random Si atom of a cell. The film only relaxes about the defect, and isn't melted or annealed with it, so an impurity that was there during growth may be bonded otherwise. Our plane-wave PAW DFT code relaxed each charge at fixed volume and spin, first in r²SCAN (500 eV) from distorted starts and from the neighbouring charges' structures, and then in HSE06 (450 eV) from the best of those, at Γ. Spin–orbit coupling and zero-point motion are left out. Charged cells have Kumagai and Oba's correction, and vertical levels that of Gake et al., both in our own code, with the film's dielectric constants from perturbation theory in r²SCAN, at Γ in one to three of its cells.", "known_error": "In our tests, mostly on vacancies, H and main-group guests in oxides and nitrides, a site's thermodynamic level in HSE06 moved by 0.05 eV in VASP at the same structures (root mean square), by 0.2 in a cell four times as large, and by 0.2 with 60% more starts, which moved a mean of six sites by 0.1. Most hardly moved, and a few by 1 eV or more. Those starts moved HSE06's vertical levels by 0.4 eV, and formation energies in both HSE06 and r²SCAN by 0.2, apart from two sites in Si₃N₄. Where we compared them, HSE06's gaps of such cells lay from about 1.5 eV under measured ones (SiO₂ and AlN) to about 1 over (Nb₂O₅), so whether a level near an edge is in a real film's gap isn't settled.", "check_against_measurements": "We found no measured level of an identified defect in an amorphous nitride. In HSE06, eleven vertical levels in amorphous oxides were 0.9 eV from measured absorption, photoemission and detrapping energies (root mean square), which misses our bar of 0.6, though an absorption also has the attraction that these leave out. The error in a change was 1.2 eV, against 2.1 for predicting none. HSE06's thermodynamic levels in two silicate glasses failed against redox potentials in melts: under 80% of pairs were in order, and changes were worse than predicting none. A melt compensates each charge and these cells don't, and the errors follow the defect's charge, by about 1 eV for each unit.", "definitions": "A level is the Fermi level at which two relaxed charges are equal in energy, whatever barrier lies between them. A vertical level keeps the atoms of its first charge, and has no attraction between electron and hole. Each method's edges are its own highest filled and lowest empty levels of the same cell with nothing added. They can be tail states, and they and the film's own traps can lie on the miscoordinated atoms that a fast quench leaves. U is the level at which a charge gains an electron less that at which it loses one. It is given only at sites where every carrier is on or beside the defect, and the spin on the Lu changes in both steps with no bond between anions made or broken, so its mean needn't be the difference of the mean levels. A carrier counts as spread if under about half of it lies in a sphere of 15 atoms' volume. So small a cell can't hold a shallow, hydrogen-like state. A state with no unpaired electron is spin-restricted. Each method has its own state of each charge, which is the lowest that it found, except that one with a spread carrier has to be 0.7 eV lower to count, and one with a carrier trapped elsewhere 0.5 eV. Charges that weren't tried can be lower, as the film itself can trap further carriers. A bond is any contact within 0.45 Å of the covalent radii's sum that no third atom bridges at over 80°. Formation energies have the Fermi level at the method's own valence edge, and exchange atoms with hcp Lu and Si. They leave out what the glass itself gained, where undoing the defect shows a gain. If the Lu held all the change, its formal valence would be the charge plus 4. An atom's spin or share is that in its Voronoi cell.", "charges_tried": ["0", "−1"], "site": "6 of 6", "place_angstrom": [3.76, 9.37, 2.68], "bonds_of_the_Si_that_was_there_in_r2scan": "N at 1.67, N at 1.70, N at 1.77, N at 1.78 Å", "the_host_cells_atoms_by_number_of_bonds_in_r2scan": {"N": {"2": 1, "3": 60, "4": 3}, "Si": {"4": 46, "5": 2}}, "structure_before_relaxing_made_from_the_r2scan_host": {"lattice_angstrom": [[10.866, -0.088, 0.295], [-0.088, 10.494, 0.04], [0.295, 0.04, 10.724]], "positions_angstrom": {"N1": [0.56, 8.47, 8.02], "N2": [6.77, 1.31, 4.65], "N3": [5.46, 4.02, 6.15], "N4": [11.08, 0.32, 6.67], "N5": [6.6, 5.44, 7.87], "N6": [0.58, 2.93, 6.94], "N7": [1.44, 10.17, 0.39], "N8": [7.88, 6.0, 10.3], "N9": [8.5, 2.17, 2.71], "N10": [9.16, 0.1, 4.57], "N11": [7.4, 5.54, 5.11], "N12": [8.8, 4.0, 6.97], "N13": [10.14, 1.67, 0.5], "N14": [2.56, 9.46, 6.2], "N15": [0.53, 8.18, 5.36], "N16": [10.78, 8.97, 2.85], "N17": [2.85, 3.93, 5.92], "N18": [7.27, 5.29, 2.46], "N19": [3.77, 9.6, 8.88], "N20": [6.74, 8.08, 8.52], "N21": [9.9, 2.83, 4.82], "N22": [2.49, 5.02, 10.79], "N23": [3.82, 8.86, 0.98], "N24": [2.73, 0.16, 2.77], "N25": [8.17, 10.1, 2.03], "N26": [4.64, 6.51, 2.17], "N27": [5.17, 9.72, 3.69], "N28": [9.37, 2.07, 8.68], "N29": [5.74, 4.02, 1.01], "N30": [5.74, 1.39, 2.04], "N31": [5.2, 10.49, 7.02], "N32": [3.22, 2.82, 1.86], "N33": [2.08, 2.42, 10.16], "N34": [2.97, 1.57, 7.5], "N35": [4.16, 4.04, 8.75], "N36": [0.48, 3.46, 2.01], "N37": [10.99, 0.88, 2.86], "N38": [0.36, 0.39, 8.91], "N39": [8.87, 3.8, 0.54], "N40": [10.94, 6.4, 10.22], "N41": [3.0, 8.14, 3.52], "N42": [2.31, 6.0, 8.01], "N43": [2.71, 6.46, 5.18], "N44": [4.73, 4.79, 3.91], "N45": [5.19, 7.09, 4.96], "N46": [8.89, 6.88, 6.83], "N47": [2.33, 7.55, 10.11], "N48": [9.02, 7.32, 1.6], "N49": [9.65, 6.61, 4.09], "N50": [7.03, 9.1, 5.88], "N51": [7.68, 1.71, 10.8], "N52": [6.64, 2.66, 8.36], "N53": [9.05, 9.47, 7.54], "N54": [0.88, 6.53, 1.98], "N55": [0.31, 5.39, 5.89], "N56": [9.08, 8.6, 9.98], "N57": [6.46, 8.27, 0.68], "N58": [6.57, 10.36, 9.38], "N59": [4.82, 1.87, 10.21], "N60": [4.96, 6.52, 9.99], "N61": [7.26, 7.85, 3.43], "N62": [4.25, 1.96, 4.33], "N63": [1.7, 2.18, 4.42], "N64": [8.2, 1.24, 6.52], "Si65": [0.89, 9.34, 6.56], "Si66": [2.95, 9.13, 10.43], "Si67": [10.32, 6.74, 5.67], "Si68": [1.88, 3.47, 0.88], "Si69": [6.73, 0.32, 6.06], "Si70": [2.07, 5.41, 6.33], "Si71": [5.75, 5.49, 5.22], "Si72": [10.85, 1.45, 8.01], "Si73": [4.27, 3.53, 5.05], "Si74": [6.41, 1.53, 9.67], "Si75": [9.79, 2.87, 1.7], "Si76": [5.62, 3.99, 7.84], "Si77": [1.17, 6.35, 0.41], "Si78": [3.48, 2.45, 9.13], "Si79": [1.11, 10.22, 2.11], "Si80": [9.62, 10.22, 3.07], "Si81": [3.46, 5.54, 9.41], "Si82": [9.39, 6.96, 10.65], "Si83": [1.24, 7.14, 8.8], "Si84": [5.44, 9.52, 8.44], "Si85": [6.53, 6.42, 9.26], "Si86": [8.01, 6.3, 3.68], "Si87": [8.48, 1.75, 4.43], "Si88": [5.54, 5.07, 2.37], "Si89": [2.92, 1.78, 3.28], "Si90": [7.44, 4.7, 0.83], "Si91": [7.69, 8.43, 1.91], "Si92": [6.12, 8.46, 4.52], "Si93": [4.84, 7.47, 0.77], "Si94": [11.19, 2.34, 3.77], "Si95": [7.95, 5.44, 6.74], "Si96": [9.18, 2.37, 10.31], "Si97": [10.43, 7.3, 2.68], "Si98": [4.79, 2.54, 1.08], "Si99": [10.35, 3.78, 6.24], "Si100": [3.87, 6.66, 3.83], "Si101": [8.17, 2.56, 7.61], "Si102": [7.41, 8.99, 9.97], "Si103": [7.93, 8.29, 7.11], "Si104": [7.45, 1.14, 1.7], "Si105": [10.16, 9.35, 8.9], "Si106": [2.25, 8.09, 5.03], "Si107": [3.48, 10.44, 7.3], "Si108": [5.49, 0.96, 3.66], "Si109": [2.04, 2.47, 6.17], "Si110": [0.99, 1.05, 10.33], "Si111": [9.46, 0.06, 6.2], "Lu112": [3.76, 9.37, 2.68]}}, "gap_in_hse06_ev": 3.91, "gap_in_r2scan_ev": 3.02, "levels": [{"charges": "0/−1", "above_valence_edge_in_hse06_ev": 0.0, "below_conduction_edge_in_hse06_ev": 3.91, "above_valence_edge_in_r2scan_ev": -0.04, "notes_on_hse06": ["Here it lies below the valence edge, so charge 0 is at best metastable.", "Here the spin changes on the atoms beside the Lu, and hardly on the Lu itself."]}], "vertical_levels": [{"from_charge": "0", "to_charge": "−1", "above_valence_edge_in_hse06_ev": 0.83, "below_conduction_edge_in_hse06_ev": 3.08}], "states_in_hse06": [{"charge": "0", "unpaired_electrons": 1, "carriers": "on or beside the defect", "formation_energy_in_r2scan_ev": 1.5, "bonds_of_the_added_Lu": "N at 2.09, N at 2.14, N at 2.18, N at 2.35, N at 2.51, N at 2.87, N at 3.02 Å", "atoms_with_most_spin": [{"atom": "N24", "spin": 0.61, "from_the_added_atom_angstrom": 2.2, "bonds": "Si at 1.72, Si at 1.76, Lu at 2.18 Å"}, {"atom": "N41", "spin": 0.1, "from_the_added_atom_angstrom": 2.1, "bonds": "Si at 1.68, Si at 1.75, Lu at 2.14 Å"}], "other_minima": [{"uncorrected_energy_over_this_in_hse06_ev": -0.49, "unpaired_electrons": 1, "carriers": "some trapped elsewhere in the film"}], "unpaired_electrons_tried_in_either_method": [1], "starts": {"HSE06": 3, "r²SCAN": 8}, "largest_force_ev_per_angstrom": 0.021, "relaxed_positions_of_atoms_that_moved_over_0.15_angstrom": {"N2": [6.88, 1.83, 4.8], "N23": [3.88, 8.77, 0.55], "N24": [2.74, 0.29, 2.64], "N27": [5.67, 10.1, 4.34], "N41": [3.13, 8.41, 3.58], "N50": [7.17, 9.03, 6.03], "N64": [8.06, 1.06, 6.69], "Si66": [2.91, 9.06, 10.25], "Si69": [6.66, 0.26, 5.88], "Si92": [6.28, 8.5, 4.7], "Si93": [4.79, 7.39, 0.64], "Si100": [3.89, 6.85, 3.83], "Si103": [7.99, 8.22, 7.25], "Si108": [5.67, 1.27, 3.83], "Si111": [9.32, -0.01, 6.24], "Lu112": [4.46, 9.59, 2.39]}}, {"charge": "−1", "unpaired_electrons": 0, "lowest_of_the_charges_tried_at_fermi_levels": "throughout the gap", "formation_energy_in_r2scan_ev": 1.47, "correction_included_in_hse06_ev": -0.08, "bonds_of_the_added_Lu": "N at 2.09, N at 2.10, N at 2.11, N at 2.37, N at 2.56 Å", "unpaired_electrons_tried_in_either_method": [0], "starts": {"HSE06": 1, "r²SCAN": 6}, "largest_force_ev_per_angstrom": 0.04, "relaxed_positions_of_atoms_that_moved_over_0.15_angstrom": {"N2": [6.86, 1.82, 4.8], "N23": [3.87, 8.78, 0.57], "N24": [2.68, 0.33, 2.67], "N27": [5.65, 10.09, 4.34], "N41": [3.13, 8.31, 3.57], "N50": [7.16, 9.02, 6.02], "N64": [8.04, 1.04, 6.7], "Si66": [2.89, 9.06, 10.28], "Si69": [6.65, 0.25, 5.87], "Si92": [6.26, 8.49, 4.69], "Si103": [7.98, 8.21, 7.24], "Si108": [5.65, 1.27, 3.83], "Si111": [9.3, -0.01, 6.24], "Lu112": [4.3, 9.64, 2.44]}}]}